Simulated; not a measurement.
{"formula": "CaBeF4", "space_group": "I4_1/amd", "property": "effective masses", "method": {"name": "r²SCAN without spin–orbit coupling or phonons, as the bare bands' conductivity masses, averaged over each edge's carriers at 300 K", "program": "The DFT code and BoltzTraP2 26.3.1", "known_error": "We have no test on bands as narrow as its holes', whose masses depend strongly on the functional, and whose real carriers often hop as small polarons, while in our tests the electrons' masses of 12 semiconductors were 8% off HSE06's."}, "notes": ["A carrier's mass is the harmonic mean over directions.", "The distance to the next band is the least at one k-point, among the states within 0.1 eV of the edge.", "The remaining notes are on the crystal's structure and ground state.", "The gap of a halide in r²SCAN is typically 25 to 35% too narrow, by our tests."], "values": {"electron_mass_mₑ": 0.61, "electron_masses_by_direction_mₑ": {"in the ab plane": 0.59, "along c": 0.64}, "electron_density_of_states_mass_mₑ": 0.6, "effective_density_of_conduction_states_at_300_K_per_cm3": 1.2e+19, "conduction_bottom_at": "Γ", "distance_to_the_next_conduction_band_eV": 1.02, "hole_mass_mₑ": 6.5, "hole_masses_by_direction_mₑ": {"in the ab plane": 5.4, "along c": 11}, "hole_density_of_states_mass_mₑ": 8.3, "effective_density_of_valence_states_at_300_K_per_cm3": 6e+20, "valence_top_at": "Γ", "distance_to_the_next_valence_band_eV": 0.02}, "structure": {"origin_choice": 2, "cell": {"a": 6.908, "c": 6.028}, "sites": [["Ca", "4a", 0, 0.75, 0.125], ["Be", "4b", 0, 0.25, 0.375], ["F", "16h", 0, 0.0739, 0.2143]], "relaxed_in": "r²SCAN", "starting_structure": "a calculated one from the Open Quantum Materials Database"}, "ground_state": {"method": "r²SCAN", "program": "dft", "energy_above_hull_meV_per_atom": 0, "magnetic_order": "none"}, "run_times": {"this_property": ["r²SCAN single point with band energies, 2 runs (12 atoms, 4×4×4 k-mesh): 6 s (bands at 40 k-points) and 10 s (bands at 89 k-points) on 4 vCPUs (AMD EPYC).", "r²SCAN single point with band energies, 3 runs (12 atoms, 4×4×4 k-mesh): from 8 s (bands at 187 k-points) to 14 s (bands at 320 k-points) on 16 vCPUs (AMD EPYC), summing to 33 s.", "BoltzTraP2, band interpolation and Boltzmann transport (12 atoms, 9 bands, 292 irreducible k-points): 8 s on 4 vCPUs (Intel Xeon).", "Together these used 10 vCPU-minutes."]}}